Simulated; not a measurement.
{"formula": "BaCl2", "space_group": "P-62m", "property": "band gap under pressure", "method": {"name": "r²SCAN+rVV10, from cells of slightly less and more volume with the shape and atoms relaxed, at 0 K", "program": "dft", "known_error": "In our tests of r²SCAN on nine mostly stiff crystals without moments, the gap's dE/d ln V was on average 1.0 eV from the measured one and its dE/dP 7 meV per GPa, though a soft crystal's error per GPa can be many times that."}, "notes": ["The remaining notes are on the crystal's structure and ground state.", "The gap of a halide in r²SCAN+rVV10 is typically 25 to 35% too narrow, by our tests."], "values": {"gap_slope_with_pressure_meV_per_GPa": -26.3, "gap_slope_with_log_volume_eV": 1.04, "least_direct_gap_slope_with_log_volume_eV": 1.04, "hydrostatic_bulk_modulus_GPa": 39.5}, "measured": ["Measured on BaCl2 (Pnma): bulk modulus 47.2 GPa."], "structure": {"cell": {"a": 8.052, "c": 4.613}, "sites": [["Ba", "1a", 0, 0, 0], ["Ba", "2d", "1/3", "2/3", 0.5], ["Cl", "3f", 0.4109, 0, 0], ["Cl", "3g", 0.7439, 0, 0.5]], "relaxed_in": "r²SCAN+rVV10", "starting_structure": "a calculated one from the Materials Project"}, "ground_state": {"method": "r²SCAN+rVV10", "program": "dft", "energy_above_hull_meV_per_atom": 0, "band_gap_eV": 5.0, "magnetic_order": "none"}, "notes_on_the_results": {"notes": ["With 2% less and more volume (steps of 0.02 in ln V), and the shape and atoms relaxed, the pressure changes by +0.83 and −0.75 GPa, which is a bulk modulus of 39.5 GPa. Each 1% of volume changes a by 0.30% and c by 0.40%.", "The r²SCAN+rVV10 gap changes by −22 meV when squeezed and by +19 meV when stretched, so dE/d ln V is 1.04 eV and dE/dP is −26.3 meV per GPa.", "The gap stays direct, so the least direct gap has nearly the same slope."]}, "run_times": {"this_property": ["r²SCAN+rVV10 relaxation in a fixed cell, 5 runs (9 atoms, 200 k-points): from 5 s to 8 s (both of those: 2 steps) on 16 vCPUs (AMD EPYC), summing to 32 s.", "r²SCAN+rVV10 single point with band energies, 3 runs (9 atoms, 45 k-points, bands at 32 k-points): 11 to 12 s each on 4 vCPUs (AMD EPYC), summing to 34 s.", "Together these used 11 vCPU-minutes."]}}